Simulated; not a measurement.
{"formula": "YCu3Pt4O12", "space_group": "Im-3", "property": "magnetic ground state among collinear orders", "method": {"name": "r²SCAN+U (U = 3 eV on Cu)", "program": "dft", "known_error": "It can choose the wrong order, or give one to a crystal that really has none, and on three antiferromagnets of divalent Cu in our tests, r²SCAN with a U made the strongest coupling 1.3 to 1.9 times the measured one. Its competing phases and elements may have used any of our builds. Put on one zero, their energies agreed within 0.13 meV per atom in nine of ten, but about one magnetic run in fifty ended in another state."}, "notes": ["The moments are spins alone, and a site's is that within a sphere whose radius is about 0.4 of its atom's shortest bond.", "The values with spin–orbit coupling rest on a further run, with no atom moved and the spins started along c. All the others leave it out."], "caution": "Some of these results are doubtful; see the notes after them.", "structure": {"cell": {"a": 7.545}, "sites": [["Y", "2a", 0, 0, 0], ["Cu", "6b", 0, 0.5, 0.5], ["Pt", "8c", 0.25, 0.25, 0.25], ["O", "24g", 0, 0.1653, 0.2989]], "relaxed_in": "r²SCAN+U (U = 3 eV on Cu)", "starting_structure": "a calculated one from the Open Quantum Materials Database"}, "values": {"magnetic_order": "ferromagnetic", "kind_of_order_is_decided_in_this_method": false, "net_moment_μB_per_formula_unit": 2.17, "magnetisation_T": 0.12, "site_moments_μB": {"Cu": 0.58, "Pt": -0.05, "O": 0.06}, "spin_polarisation_at_fermi_level_percent": -61, "with_spin_orbit": {"sizes_of_spin_moments_μB": {"Cu": 0.58}, "net_spin_moment_μB_per_formula_unit": 2.26}, "without_it_on_the_same_k_points": {"sizes_of_spin_moments_μB": {"Cu": 0.59}, "net_spin_moment_μB_per_formula_unit": 2.28}, "list_of_orders": [{"order": "parallel spins", "energy_meV_per_magnetic_atom": 0}, {"order": "spins opposed in 2/3 of the Cu–Cu pairs at 3.77 Å", "energy_meV_per_magnetic_atom": 0.1}, {"order": "spins opposed in all of the Cu–Cu pairs at 3.77 Å", "energy_meV_per_magnetic_atom": 6.2}, {"order": "spins opposed in 1/3 of the Cu–Cu pairs at 3.77 Å", "energy_meV_per_magnetic_atom": 6.3}]}, "ground_state": {"method": "r²SCAN+U", "program": "dft", "energy_above_hull_meV_per_atom": 101}, "notes_on_the_results": {"notes": ["By their coarse meshes of k-points, the list's energies can be several meV off.", "The polarisation is averaged over about 0.1 eV, and is negative since it favours the minority spin.", "The magnetic order is undecided, since the lowest states are too close to rank with confidence. One of them has a net moment of 0.7 μB per formula unit, and the values are for another.", "This is the lowest state found from seven collinear starts. The list's distances and energies, per Cu, are from rougher runs with fewer k-points, on the structure relaxed from parallel spins. With the full k-points, and relaxed only where that promised a gain, the best other state lies 1.3 meV per Cu higher. The list leaves out the state without moments, which lies at +316.", "The electrons with a U may settle in several states, and this is the lowest that a search found in this cell.", "The ground state's Fermi level lies about 0.2 eV above a gap of about 1.0 eV, with 1 electron between them for every 20 atoms. It isn't a half-metal: the majority spin has a gap of 1.11 eV, but the Fermi level lies 0.11 eV above it.", "The crystal comes out as a metal with its U, which suits insulators: a U favours moments, and an order of charges or orbitals that would open a gap can be missed."]}}